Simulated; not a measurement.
{"formula": "CsGdBeTe3", "space_group": "Cmcm", "property": "relaxed structure and formation energy", "method": {"name": "r²SCAN+rVV10", "program": "dft"}, "notes": ["A learned potential took the relaxation's first steps, and DFT finished it. No distortion of lower symmetry was looked for, except any that an order of spins or orbitals brings, so the crystal may be unstable against one.", "The values with spin–orbit coupling rest on a further run, with no atom moved and the spins started along c. All the others leave it out.", "The hull is built from a list of measured and predicted phases of these elements, in the same method. Most of those were relaxed by a learned potential and then loosely by DFT, which in a few left the potential's cell as it was.", "A label such as Te1 counts that element's sites, in the structure's order.", "The formation energy is relative to bcc Cs, ferromagnetic hcp Gd, hcp Be and trigonal Te.", "Our list of phases has no other structure of this formula, so none was compared.", "Its gap is called direct or indirect in the zone of the magnetic cell, which is twice as large as the crystal's primitive cell and folds its bands.", "The gap in r²SCAN+rVV10 is typically 20 to 30% too narrow, by our tests.", "With spin–orbit coupling a gap in r²SCAN+rVV10 is usually too narrow, so it needn't be nearer the real one than the gap without.", "r²SCAN+rVV10 can choose the wrong magnetic order, or give one to a crystal that really has none."], "caution": "Some of these results are doubtful; see the notes after them.", "structure": {"cell": {"a": 4.31, "b": 16.76, "c": 11.647}, "sites": [["Cs", "4c", 0, 0.2619, 0.25], ["Gd", "4a", 0, 0, 0], ["Be", "4c", 0, 0.5412, 0.25], ["Te", "4c", 0, 0.9488, 0.25], ["Te", "8f", 0, 0.3787, 0.5723]], "relaxed_in": "r²SCAN+rVV10", "before_relaxation": {"source": "a calculated one, made by putting other elements into a structure from the Materials Project or the Crystallography Open Database and relaxing it with the learned potential PET-OMat", "space_group": "Cmcm", "cell": {"a": 4.349, "b": 17.218, "c": 11.765}, "sites": [["Cs", "4c", 0, 0.2597, 0.25], ["Gd", "4a", 0, 0, 0], ["Be", "4c", 0, 0.5362, 0.25], ["Te", "4c", 0, 0.9478, 0.25], ["Te", "8f", 0, 0.3834, 0.5759]]}}, "values": {"formation_energy_eV_per_atom": -1.223, "energy_above_hull_meV_per_atom": 29, "cohesive_energy_eV_per_atom": 3.97, "band_gap_eV": 1.67, "gap_is_direct": false, "least_direct_gap_eV": 1.78, "density_g_per_cm3": 5.38, "volume_Å3_per_atom": 35.06, "magnetic_order": "antiferromagnetic", "kind_of_order_is_decided_in_this_method": true, "net_moment_μB_per_formula_unit": 0.0, "formation_energy_with_spin_orbit_eV_per_atom": -1.216, "band_gap_with_spin_orbit_eV": 1.48, "dimensions_of_bonding": 3, "is_polar": false, "nearest_neighbours_Å": {"Be–Te": 2.47, "Gd–Te": 3.04, "Cs–Te": 3.8}, "neighbours": {"Cs": "8 Te (2 at 3.80, 4 at 3.81 and 2 at 4.23 Å)", "Gd": "6 Te (2 at 3.04 and 4 at 3.08 Å) [GdTe₆ octahedron, angles 86 to 94°]", "Be": "4 Te (2 at 2.47 and 2 at 2.65 Å) [BeTe₄ tetrahedron]", "Te1": "2 Be at 2.65 Å (109° apart), 2 Gd at 3.04 Å and 2 Cs at 3.80 Å", "Te2": "1 Be at 2.47 Å, 2 Gd at 3.08 Å and 3 Cs (2 at 3.81 and 1 at 4.23 Å)"}, "shortest_distances_of_other_pairs_Å": {"Gd–Be": 3.69}, "lowest_mixture_of_other_formulas": [{"formula": "CsGdTe2", "space_group": "P6_3/mmc", "share_of_atoms": 0.667, "formation_energy_eV_per_atom": -1.647, "structure_is_by_analogy": true}, {"formula": "BeTe", "space_group": "F-43m", "share_of_atoms": 0.333, "formation_energy_eV_per_atom": -0.461, "structure_is_from": "the Materials Project"}], "energy_above_that_mixture_meV_per_atom": 29}, "notes_on_the_results": {"notes": ["Through its 6 Te, Gd shares edges with 2 Gd and 4 Be, and corners with 2 Gd (Gd–Te–Gd 147°). Through its 4 Te, Be shares edges with 4 Gd, and corners with 2 Be (Be–Te–Be 109°). That count leaves out Cs.", "Its band edges weren't searched for again with spin–orbit coupling, so its gap with that may be too wide."], "on_the_method": {"known_error": "On compounds with a large volume per atom in our tests, it missed measured formation enthalpies by 0.06 eV per atom and volumes by 1.7% on average. Its competing phases and elements may have used any of our builds. Put on one zero, their energies agreed within 0.13 meV per atom in nine of ten, but about one magnetic run in fifty ended in another state."}}, "run_times": {"relaxation_and_ground_state": ["r²SCAN+rVV10 single point, 5 runs (12 atoms, spin-polarised): from 16 s (48 k-points, light settings) to 34 s (24 k-points, light settings) on 4 vCPUs (Intel Xeon), summing to 1.9 min.", "r²SCAN+rVV10 single point, 7 runs (24 atoms, spin-polarised, light settings): from 9 s (12 k-points) to 30 s (24 k-points) on 16 vCPUs (Intel Xeon), summing to 2.0 min.", "r²SCAN+rVV10 relaxation, 4 runs (spin-polarised): from 22 s (12 atoms, 144 k-points, 3 steps) to 66 s (24 atoms, 72 k-points, 3 steps) on 16 vCPUs (Intel Xeon), summing to 2.7 min.", "r²SCAN+rVV10 single point with band energies, 3 runs (24 atoms, spin-polarised): from 34 s (8 k-points, bands at 12 k-points) to 1.9 min (72 k-points, bands at 54 k-points) on 16 vCPUs (Intel Xeon), summing to 3.6 min.", "r²SCAN+rVV10+SOC single point with band energies (24 atoms, 8 k-points, bands at 12 k-points): 88 s on 16 vCPUs (Intel Xeon).", "Together these used 2.7 vCPU-hours."]}}